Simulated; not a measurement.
{"formula": "CrSi", "space_group": "P2_13", "property": "relaxed structure and ground state", "method": {"name": "PBE0", "program": "dft", "in_general": "The crystal is relaxed with density functional theory in a plane-wave PAW code, using PBE0, a hybrid functional with a quarter of exact exchange, with spin. DFT starts from a learned potential's guess (PET-MAD or PET-OMat) where that lies near the starting structure, and from the starting structure too where the guess goes far. A few collinear magnetic orders are tried wherever a moment survives, and the relaxation keeps the starting symmetry unless such an order lowers it. All this is at 0 K, for perfectly ordered crystals, without zero-point energy, spin–orbit coupling, a Hubbard U or long-range dispersion forces. Here r²SCAN relaxes each crystal first and searches its magnetic orders. PBE0 then relaxes it again on a coarser k-mesh, and its energy is corrected to the usual mesh by the change that r²SCAN shows between the two. In HSE06, where we tested it, that leaves an error of about 2 meV per atom in an insulator, and up to 20 in a metal. Where both functionals give a crystal no moments and a gap of over 0.15 eV, and r²SCAN shows that the coarser mesh displaces its structure, that is corrected in the same way."}, "notes": ["PBE0 began from r²SCAN's result, and ran on a coarser k-mesh. Its energy is corrected to the usual mesh by the change that r²SCAN shows between the two, which in a metal leaves it uncertain by 5 to 20 meV per atom."], "caution": "Some of these results are doubtful; see the notes after them.", "values": {"volume_Å3_per_atom": 12.6, "density_g_per_cm3": 5.28, "formation_energy_eV_per_atom": 0.004, "band_gap_eV": 0.0, "magnetic_order": "ferrimagnetic", "net_spin_moment_μB_per_formula_unit": 0.58, "largest_atomic_spin_moment_μB": 2.96}, "structure": {"cell": {"a": 4.654}, "sites": [["Cr", "4a", 0.1114, 0.1114, 0.1114], ["Si", "4a", 0.4039, 0.4039, 0.4039]], "relaxed_in": "PBE0", "starting_structure": "a measured one from the Crystallography Open Database", "before_relaxation": {"space_group": "P2_13", "cell": {"a": 4.62}, "sites": [["Cr", "4a", 0.114, 0.114, 0.114], ["Si", "4a", 0.404, 0.404, 0.404]]}}, "measured": ["Measured at an unlisted temperature: a = 4.620 Å (Arkiv foer Kemi, Mineralogi och Geologi, A 11, 1, 1934; COD 1010034). Cells that old were often given in kX units, and so may be 0.2% too short. The relaxed volume is 2.2% larger. In the measured cell, the relaxed fractional coordinates put every atom within 0.03 Å of its measured place."], "notes_on_the_results": {"notes": ["Relaxed CrSi: space group P2_13, 8 atoms in the primitive cell, 12.60 Å³ per atom, 5.28 g/cm³", "Neighbours: Cr has 7 Si (1 at 2.36, 3 at 2.45 and 3 at 2.59 Å) and 6 Cr at 2.86 Å. Si has 7 Cr (1 at 2.36, 3 at 2.45 and 3 at 2.59 Å). The shortest Si–Si distance is 2.88 Å.", "Formation energy: 0.004 eV per atom, from antiferromagnetic bcc Cr (space group Im-3m) and Si (space group Fd-3m).", "Magnetism: undecided, since the lowest states are too close to rank with confidence. One has opposed spins and no net moment, and the results here are for another, which is ferrimagnetic, with a net moment of 0.58 μB per formula unit (μ₀M = 0.269 T). That doubt is from r²SCAN's search. Spins are opposed in half of the Cr–Cr pairs at 2.86 Å. The moments within atomic spheres, whose radii are about 0.4 of each atom's shortest bond and so grow with it, are Cr 1.90 and −2.96; Si −0.08 and −0.12 μB. r²SCAN searched the magnetic orders from 15 collinear starts, and its best with opposed spins was then relaxed in PBE0, as were parallel spins. In PBE0 it lies 23 meV per Cr below them, give or take 40 on these k-meshes, which is too little to rank them. In r²SCAN itself, the best order with opposed spins lies 21 meV per Cr below parallel spins.", "The d or f electrons can settle in several states. Started with a U on them, they end 19 meV per atom lower than from the usual start, before PBE0 moves any atom, and that state is given. The U itself isn't in the result. In a metal so small a difference may come from the coarse k-mesh, so the other state may be the lower. In a magnetic alloy or element, PBE0 has several states of the d orbitals, and one of lower symmetry may lie below this one. In our tests in HSE06 one did in four of eight such metals, by 0.04 to 0.21 eV per atom. Opposed spins can themselves lower the symmetry and reach such a state, so the difference between the two orders may be off by as much.", "This state strains the crystal by up to 1.0% and shifts atoms by up to 0.08 Å, which is averaged out in the structure above.", "r²SCAN had relaxed the crystal to 12.33 Å³ per atom.", "Band gap (PBE0): none, so it is a metal."], "on_the_method": {"caveats": ["The U itself isn't in the result. In a metal so small a difference may come from the coarse k-mesh, so the other state may be the lower. In a magnetic alloy or element, PBE0 has several states of the d orbitals, and one of lower symmetry may lie below this one. In our tests in HSE06 one did in four of eight such metals, by 0.04 to 0.21 eV per atom. Opposed spins can themselves lower the symmetry and reach such a state, so the difference between the two orders may be off by as much."]}}, "run_times": {"this_calculation": ["r²SCAN single point, 23 runs: from 5 s (8 atoms, 128 k-points, spin-polarised) to 39 s (16 atoms, 216 k-points, spin-polarised, light settings) on 4 vCPUs, summing to 7.7 min.", "r²SCAN single point, 3 runs (spin-polarised): from 19 s (16 atoms, 448 k-points) to 27 s (8 atoms, 864 k-points) on 16 vCPUs (Intel Xeon), summing to 67 s.", "r²SCAN single point, 2 runs (16 atoms, 512 k-points, spin-polarised): 4 s each on one H100 GPU.", "r²SCAN relaxation, 4 runs (spin-polarised): from 21 s to 83 s (both of those: 8 atoms, 432 k-points, 6 steps) on 4 vCPUs, summing to 3.6 min.", "r²SCAN relaxation (16 atoms, 196 k-points, spin-polarised, 7 steps): 5 s on one H100 GPU.", "r²SCAN relaxation, 3 runs (spin-polarised): from 34 s (8 atoms, 432 k-points, 7 steps) to 1.8 min (16 atoms, 196 k-points, 7 steps) on 16 vCPUs, summing to 3.0 min.", "PBE0 single point, 6 runs (8 atoms, 128 k-points, spin-polarised): 56 s to 10 min each on 16 vCPUs, summing to 25 min.", "PBE0 relaxation, 2 runs (8 atoms, 128 k-points, spin-polarised, 5 steps): 3.3 to 14 min each on 16 vCPUs.", "Together these used 13 vCPU-hours and 13 s of an H100."]}}